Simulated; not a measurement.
{"formula": "MgZnSeS", "space_group": "R3m", "property": "piezoelectric response", "method": {"name": "r²SCAN, from the Berry phases and stresses of strained cells, the Born charges and the vibrations at Γ, at 0 K", "program": "dft", "known_error": "In our tests of r²SCAN on three crystals like wurtzite, d₃₃ was 2 to 20% from the measured one, and a soft crystal's coefficients, or those whose electrons' and atoms' parts largely cancel, can be much further off."}, "notes": ["The coefficients are the independent ones of one domain, in Voigt's notation, with x along a and y in the plane of a and b. e is for a held strain, and d for a free crystal.", "The remaining notes are on the crystal's structure and ground state.", "The gap in r²SCAN is typically 20 to 30% too narrow, by our tests."], "caution": "Some of these results are doubtful; see the notes after them.", "structure": {"cell": {"a": 4.011, "c": 19.619}, "sites": [["Mg", "3a", 0, 0, 0], ["Zn", "3a", 0, 0, 0.4923], ["Se", "3a", 0, 0, 0.8683], ["S", "3a", 0, 0, 0.3731]], "relaxed_in": "r²SCAN", "starting_structure": "a calculated one from the Alexandria database"}, "values": {"largest_longitudinal_e_C_per_m2": 0.22, "largest_longitudinal_d_pC_per_N": 3.1, "largest_shear_d_pC_per_N": 5.2, "size_of_hydrostatic_d_pC_per_N": 0.1, "largest_longitudinal_g_mV_m_per_N": 46.0, "largest_thickness_coupling_k2_percent": 0.7, "largest_shear_thickness_coupling_k2_percent": 1.4, "largest_clamped_film_e31f_C_per_m2": 0.19, "largest_harvesting_figure_GPa": 0.5, "e_C_per_m2": {"e15": 0.1, "e22": 0.13, "e31": 0.11, "e33": -0.22}, "d_pC_per_N": {"d15": 3.5, "d22": 1.7, "d31": 1.5, "d33": -3.1}, "elastic_constants_GPa": {"C11": 103, "C12": 46.0, "C13": 37.9, "C33": 108, "C44": 19.4, "C14": -9.0}}, "ground_state": {"method": "r²SCAN", "program": "dft", "energy_above_hull_meV_per_atom": 26, "magnetic_order": "none"}, "notes_on_the_results": {"notes": ["The longitudinal e is largest in size along c, at −0.22 C/m². Of that, +0.60 comes from the electrons with the atoms held, and −0.82 from the atoms' shifts, to which the vibration at 300 cm⁻¹ (49% S and 48% Mg, by kinetic energy) gives −0.69.", "A plate's most nearly longitudinal thickness vibration has a coupling k² of up to 0.7%, with the plate's normal along c. Along it, the static permittivity with the cell held is 7.6, and the stiffness against stretching is 108 GPa. A shear thickness vibration's k² is up to 1.4%, with the normal along (x, y, z) = (0.00, 0.57, 0.82). Its motion is along (x, y, z) = (0.00, 0.83, −0.56), with an e of 0.18 C/m² in size and a stiffness at zero field of 35.0 GPa. The static permittivity along that normal is 7.7.", "In a film that its substrate holds in the plane, the transverse coefficient e₃₁,f, which is the charge on its faces for a stretch in the plane, is up to 0.19 C/m² in size, with the film's normal along c. With that normal, e₃₁,f is +0.19 C/m² for any stretch in the plane. Of the +0.19, −0.52 comes from the electrons with the atoms held, and +0.71 from the atoms' shifts, to which the vibration at 300 cm⁻¹ (49% S and 48% Mg, by kinetic energy) gives +0.57. The harvesting figure e₃₁,f²/ε is up to 0.5 GPa, with the normal along c, where the film's relative permittivity is 7.6.", "In size, the largest longitudinal d is 3.1 pC/N, along c. The largest voltage coefficient g of a plate with electrodes on its faces, which is d over the free crystal's permittivity, both along its normal, is 46.0 mV m/N, along c. The largest shear coefficient of any cut is 5.2 pC/N in size, with the field along (x, y, z) = (0.00, 0.56, 0.83), and the shear in a plane that contains the field. The hydrostatic coefficient, which is the polarisation that an equal pressure on all sides gives, is 0.1 pC/N in size. For a field along the polar axis, in whichever sense gives the larger result, the least of the three principal strain coefficients is −1.5 pC/N.", "The electrons' and the atoms' parts largely cancel, so e and the figures that follow from it are rough."]}, "run_times": {"this_property": ["r²SCAN DFPT Γ-point phonons, permittivity and Born charges with their ground state (4 atoms, 196 k-points, 196-point k-mesh for the density and further k-points of its own for the field's response): 27 s on 4 vCPUs (AMD EPYC).", "r²SCAN single point with Berry-phase polarisation, 5 runs (4 atoms, 6×6×6 k-mesh): 8 to 12 s each on 4 vCPUs (AMD EPYC), summing to 52 s.", "Together these used 5.3 vCPU-minutes."]}}